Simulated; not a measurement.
{"material": "amorphous Ta₀.₉Si₀.₁O₁.₇₈N₀.₄₅ on GaN", "family": "amorphous insulators on GaN and silicon carbide", "design": {"channel": "GaN", "host": "Ta", "guest": "Si", "share": 0.1, "nitrogen": 0.2}, "what": "one periodic stack of amorphous Ta₀.₉Si₀.₁O₁.₇₈N₀.₄₅ and GaN(0001), with two interfaces", "formula": "Ga120Ta30H18N136O66Si3", "method": "Quenched from the melt with the learned potential PET-MAD, and partly relaxed in r²SCAN with the channel's inner planes held. The barriers use this stack's line-up, HSE06 edges for the channel, and dielectric-dependent PBE0 edges for the vibrating glass. The channel is two mirrored halves, whose backs are capped with hydrogen and face each other across a gap.", "check_against_measurements": {"summary": "Barriers for holes were compared with 18 photoemission values from three groups, mostly of simple oxides on GaN. A change of insulator within one group's values was 0.63 eV off, against 1.03 eV for predicting no change, but among the metal oxides alone it was hardly better than predicting no change. Barriers for electrons failed the same check (1.6 eV off, no better than no change), and oxynitrides, the interface's own dipole and the other properties are unchecked.", "properties": {"barrier for holes": {"bar": "missed, with an error in a change of 0.63 eV, where 0.5 was allowed and predicting no change gives 1.03", "least_change_taken_as_resolved": "0.65 eV"}}, "failed": {"barrier for electrons": "an error in a change of 1.63 eV, against a bar of 0.50 and 1.60 for predicting no change"}}, "known_limit": "Against 12 measured cases on GaN and SiC, ten of this method's conduction edges were within about 0.8 eV, as often high as low. MgO's was about 3 eV too low, and that of an oxide of Al and Ti 1.5 eV too high. So a change in the barrier for electrons between insulators was no better than predicting none.", "caveats": ["By our own rule, a cell is partly crystallised if its cations' strongest Bragg peak is over half a perfect crystal's. Glassy ones have 0.15 to 0.4 of it, and some lie between.", "The hybrid's gaps of these glasses can miss those of real films by about 2 eV either way. Silica's is 9.9 eV against a measured 8.9 (Afanas'ev and Stesmans, 2000), and MgO's barriers on GaN are 2.3 eV for holes and 0.1 for electrons, against a measured 1.2 and 2.8 (Supardan and colleagues, 2019)."], "against_photoemission": "This very pair wasn't compared. In the check's Ta₂O₅ on GaN, the insulator's conduction edge over the channel's valence edge is 0.78 eV above one group's measured value, and the barrier for holes is 0.44 eV above one group's measured value. Nitrogen moves the valence edge, and this design may miss by another amount.", "quench_ps": 13.8, "partly_crystallised": false, "strongest_bragg_peak_of_the_cations": 0.224, "barriers_ev": {"electrons": 1.14, "holes": -0.051}, "r2scan_gap_at_one_k_point_ev": 1.952, "largest_force_left_ev_angstrom": 0.075, "structure_from_learned_potential": {"lattice_angstrom": [[9.567, 5.524, 0.0], [-9.567, 5.524, 0.0], [0.0, 0.0, 46.412]], "sites_fractional": [["Ga", 0.008, 0.5074, 0.6038], ["Ga", 0.171, 0.8416, 0.606], ["Ga", 0.0065, 0.0049, 0.6071], ["Ga", 0.1692, 0.3365, 0.6053], ["Ga", 0.3405, 0.6742, 0.6082], ["Ga", 0.3372, 0.1789, 0.6024], ["Ga", 0.5043, 0.5004, 0.6044], ["Ga", 0.671, 0.8401, 0.6022], ["Ga", 0.5046, 0.0089, 0.6014], ["Ga", 0.668, 0.3379, 0.6029], ["Ga", 0.8403, 0.6731, 0.6038], ["Ga", 0.8381, 0.1765, 0.606], ["N", 0.1761, 0.6764, 0.592], ["N", 0.3346, 0.0084, 0.5902], ["N", 0.1644, 0.1695, 0.5904], ["N", 0.3372, 0.5058, 0.593], ["N", 0.502, 0.8377, 0.5909], ["N", 0.5049, 0.34, 0.5882], ["N", 0.6706, 0.6707, 0.5903], ["N", 0.8408, 0.0094, 0.5926], ["N", 0.6744, 0.1738, 0.5901], ["N", 0.8391, 0.5052, 0.5912], ["N", 0.0055, 0.8405, 0.5907], ["N", 0.0042, 0.3385, 0.5905], ["Ga", 0.1688, 0.6686, 0.5494], ["Ga", 0.3324, 0.0008, 0.5484], ["Ga", 0.1655, 0.1666, 0.5487], ["Ga", 0.3337, 0.5009, 0.5496], ["Ga", 0.4993, 0.8327, 0.5485], ["Ga", 0.5004, 0.3343, 0.5474], ["Ga", 0.6671, 0.6664, 0.5484], ["Ga", 0.8357, 0.0023, 0.5493], ["Ga", 0.6686, 0.168, 0.5482], ["Ga", 0.8343, 0.5008, 0.5486], ["Ga", 0.0013, 0.835, 0.5489], ["Ga", 0.0005, 0.3335, 0.5488], ["N", 0.0, 0.5, 0.5348], ["N", 0.1667, 0.8333, 0.5348], ["N", 0.0, 0.0, 0.5348], ["N", 0.1667, 0.3333, 0.5348], ["N", 0.3333, 0.6667, 0.5348], ["N", 0.3333, 0.1667, 0.5348], ["N", 0.5, 0.5, 0.5348], ["N", 0.6667, 0.8333, 0.5348], ["N", 0.5, 0.0, 0.5348], ["N", 0.6667, 0.3333, 0.5348], ["N", 0.8333, 0.6667, 0.5348], ["N", 0.8333, 0.1667, 0.5348], ["Ga", 0.0, 0.5, 0.4926], ["Ga", 0.1667, 0.8333, 0.4926], ["Ga", 0.0, 0.0, 0.4926], ["Ga", 0.1667, 0.3333, 0.4926], ["Ga", 0.3333, 0.6667, 0.4926], ["Ga", 0.3333, 0.1667, 0.4926], ["Ga", 0.5, 0.5, 0.4926], ["Ga", 0.6667, 0.8333, 0.4926], ["Ga", 0.5, 0.0, 0.4926], ["Ga", 0.6667, 0.3333, 0.4926], ["Ga", 0.8333, 0.6667, 0.4926], ["Ga", 0.8333, 0.1667, 0.4926], ["N", 0.1667, 0.6667, 0.4788], ["N", 0.3333, 1.0, 0.4788], ["N", 0.1667, 0.1667, 0.4788], ["N", 0.3333, 0.5, 0.4788], ["N", 0.5, 0.8333, 0.4788], ["N", 0.5, 0.3333, 0.4788], ["N", 0.6667, 0.6667, 0.4788], ["N", 0.8333, 1.0, 0.4788], ["N", 0.6667, 0.1667, 0.4788], ["N", 0.8333, 0.5, 0.4788], ["N", 0.0, 0.8333, 0.4788], ["N", 1.0, 0.3333, 0.4788], ["Ga", 0.1667, 0.6667, 0.4367], ["Ga", 0.3333, 1.0, 0.4367], ["Ga", 0.1667, 0.1667, 0.4367], ["Ga", 0.3333, 0.5, 0.4367], ["Ga", 0.5, 0.8333, 0.4367], ["Ga", 0.5, 0.3333, 0.4367], ["Ga", 0.6667, 0.6667, 0.4367], ["Ga", 0.8333, 1.0, 0.4367], ["Ga", 0.6667, 0.1667, 0.4367], ["Ga", 0.8333, 0.5, 0.4367], ["Ga", 0.0, 0.8333, 0.4367], ["Ga", 1.0, 0.3333, 0.4367], ["N", 0.0, 0.5, 0.4229], ["N", 0.1667, 0.8333, 0.4229], ["N", 0.0, 0.0, 0.4229], ["N", 0.1667, 0.3333, 0.4229], ["N", 0.3333, 0.6667, 0.4229], ["N", 0.3333, 0.1667, 0.4229], ["N", 0.5, 0.5, 0.4229], ["N", 0.6667, 0.8333, 0.4229], ["N", 0.5, 0.0, 0.4229], ["N", 0.6667, 0.3333, 0.4229], ["N", 0.8333, 0.6667, 0.4229], ["N", 0.8333, 0.1667, 0.4229], ["Ga", 0.0, 0.5, 0.3807], ["Ga", 0.1667, 0.8333, 0.3807], ["Ga", 0.0, 0.0, 0.3807], ["Ga", 0.1667, 0.3333, 0.3807], ["Ga", 0.3333, 0.6667, 0.3807], ["Ga", 0.3333, 0.1667, 0.3807], ["Ga", 0.5, 0.5, 0.3807], ["Ga", 0.6667, 0.8333, 0.3807], ["Ga", 0.5, 0.0, 0.3807], ["Ga", 0.6667, 0.3333, 0.3807], ["Ga", 0.8333, 0.6667, 0.3807], ["Ga", 0.8333, 0.1667, 0.3807], ["N", 0.1667, 0.6667, 0.3669], ["N", 0.3333, 1.0, 0.3669], ["N", 0.1667, 0.1667, 0.3669], ["N", 0.3333, 0.5, 0.3669], ["N", 0.5, 0.8333, 0.3669], ["N", 0.5, 0.3333, 0.3669], ["N", 0.6667, 0.6667, 0.3669], ["N", 0.8333, 1.0, 0.3669], ["N", 0.6667, 0.1667, 0.3669], ["N", 0.8333, 0.5, 0.3669], ["N", 0.0, 0.8333, 0.3669], ["N", 1.0, 0.3333, 0.3669], ["H", 0.3333, 1.0, 0.3449], ["H", 0.1667, 0.1667, 0.3449], ["H", 0.3333, 0.5, 0.3449], ["H", 0.5, 0.8333, 0.3449], ["H", 0.6667, 0.6667, 0.3449], ["H", 0.6667, 0.1667, 0.3449], ["H", 0.8333, 0.5, 0.3449], ["H", 0.0, 0.8333, 0.3449], ["H", 1.0, 0.3333, 0.3449], ["Ga", 0.0049, 0.5024, 0.9995], ["Ga", 0.1708, 0.8332, 0.9993], ["Ga", 0.0025, 0.0116, 0.0002], ["Ga", 0.167, 0.335, 0.9979], ["Ga", 0.3339, 0.6681, 0.003], ["Ga", 0.3361, 0.1731, 0.9991], ["Ga", 0.5061, 0.502, 0.0012], ["Ga", 0.6679, 0.8387, 0.9996], ["Ga", 0.4971, 0.9991, 0.9977], ["Ga", 0.6633, 0.3359, 0.0061], ["Ga", 0.83, 0.6691, 0.0051], ["Ga", 0.8301, 0.1661, 0.9988], ["N", 0.1648, 0.6676, 0.0156], ["N", 0.3343, 0.0048, 0.0127], ["N", 0.1723, 0.1738, 0.0142], ["N", 0.3364, 0.4986, 0.0135], ["N", 0.5012, 0.8368, 0.0142], ["N", 0.4994, 0.3338, 0.0164], ["N", 0.668, 0.6739, 0.015], ["N", 0.8333, 0.0034, 0.0143], ["N", 0.6632, 0.1677, 0.0133], ["N", 0.8351, 0.5029, 0.0127], ["N", 0.0011, 0.8378, 0.0113], ["N", 0.998, 0.3316, 0.0129], ["Ga", 0.1665, 0.667, 0.0566], ["Ga", 0.3344, 0.0014, 0.0551], ["Ga", 0.1684, 0.1687, 0.0557], ["Ga", 0.3329, 0.4987, 0.0557], ["Ga", 0.5005, 0.8343, 0.0559], ["Ga", 0.4982, 0.3326, 0.0575], ["Ga", 0.6656, 0.668, 0.0569], ["Ga", 0.8333, 0.0005, 0.0559], ["Ga", 0.666, 0.1646, 0.0561], ["Ga", 0.8351, 0.5004, 0.0569], ["Ga", 0.0024, 0.836, 0.0557], ["Ga", 0.0001, 0.3323, 0.0552], ["N", 0.0, 0.5, 0.0697], ["N", 0.1667, 0.8333, 0.0697], ["N", 0.0, 0.0, 0.0697], ["N", 0.1667, 0.3333, 0.0697], ["N", 0.3333, 0.6667, 0.0697], ["N", 0.3333, 0.1667, 0.0697], ["N", 0.5, 0.5, 0.0697], ["N", 0.6667, 0.8333, 0.0697], ["N", 0.5, 0.0, 0.0697], ["N", 0.6667, 0.3333, 0.0697], ["N", 0.8333, 0.6667, 0.0697], ["N", 0.8333, 0.1667, 0.0697], ["Ga", 0.0, 0.5, 0.1119], ["Ga", 0.1667, 0.8333, 0.1119], ["Ga", 0.0, 0.0, 0.1119], ["Ga", 0.1667, 0.3333, 0.1119], ["Ga", 0.3333, 0.6667, 0.1119], ["Ga", 0.3333, 0.1667, 0.1119], ["Ga", 0.5, 0.5, 0.1119], ["Ga", 0.6667, 0.8333, 0.1119], ["Ga", 0.5, 0.0, 0.1119], ["Ga", 0.6667, 0.3333, 0.1119], ["Ga", 0.8333, 0.6667, 0.1119], ["Ga", 0.8333, 0.1667, 0.1119], ["N", 0.1667, 0.6667, 0.1257], ["N", 0.3333, 1.0, 0.1257], ["N", 0.1667, 0.1667, 0.1257], ["N", 0.3333, 0.5, 0.1257], ["N", 0.5, 0.8333, 0.1257], ["N", 0.5, 0.3333, 0.1257], ["N", 0.6667, 0.6667, 0.1257], ["N", 0.8333, 1.0, 0.1257], ["N", 0.6667, 0.1667, 0.1257], ["N", 0.8333, 0.5, 0.1257], ["N", 0.0, 0.8333, 0.1257], ["N", 1.0, 0.3333, 0.1257], ["Ga", 0.1667, 0.6667, 0.1679], ["Ga", 0.3333, 1.0, 0.1679], ["Ga", 0.1667, 0.1667, 0.1679], ["Ga", 0.3333, 0.5, 0.1679], ["Ga", 0.5, 0.8333, 0.1679], ["Ga", 0.5, 0.3333, 0.1679], ["Ga", 0.6667, 0.6667, 0.1679], ["Ga", 0.8333, 1.0, 0.1679], ["Ga", 0.6667, 0.1667, 0.1679], ["Ga", 0.8333, 0.5, 0.1679], ["Ga", 0.0, 0.8333, 0.1679], ["Ga", 1.0, 0.3333, 0.1679], ["N", 0.0, 0.5, 0.1817], ["N", 0.1667, 0.8333, 0.1817], ["N", 0.0, 0.0, 0.1817], ["N", 0.1667, 0.3333, 0.1817], ["N", 0.3333, 0.6667, 0.1817], ["N", 0.3333, 0.1667, 0.1817], ["N", 0.5, 0.5, 0.1817], ["N", 0.6667, 0.8333, 0.1817], ["N", 0.5, 0.0, 0.1817], ["N", 0.6667, 0.3333, 0.1817], ["N", 0.8333, 0.6667, 0.1817], ["N", 0.8333, 0.1667, 0.1817], ["Ga", 0.0, 0.5, 0.2238], ["Ga", 0.1667, 0.8333, 0.2238], ["Ga", 0.0, 0.0, 0.2238], ["Ga", 0.1667, 0.3333, 0.2238], ["Ga", 0.3333, 0.6667, 0.2238], ["Ga", 0.3333, 0.1667, 0.2238], ["Ga", 0.5, 0.5, 0.2238], ["Ga", 0.6667, 0.8333, 0.2238], ["Ga", 0.5, 0.0, 0.2238], ["Ga", 0.6667, 0.3333, 0.2238], ["Ga", 0.8333, 0.6667, 0.2238], ["Ga", 0.8333, 0.1667, 0.2238], ["N", 0.1667, 0.6667, 0.2376], ["N", 0.3333, 1.0, 0.2376], ["N", 0.1667, 0.1667, 0.2376], ["N", 0.3333, 0.5, 0.2376], ["N", 0.5, 0.8333, 0.2376], ["N", 0.5, 0.3333, 0.2376], ["N", 0.6667, 0.6667, 0.2376], ["N", 0.8333, 1.0, 0.2376], ["N", 0.6667, 0.1667, 0.2376], ["N", 0.8333, 0.5, 0.2376], ["N", 0.0, 0.8333, 0.2376], ["N", 1.0, 0.3333, 0.2376], ["H", 0.3333, 1.0, 0.2596], ["H", 0.1667, 0.1667, 0.2596], ["H", 0.3333, 0.5, 0.2596], ["H", 0.5, 0.8333, 0.2596], ["H", 0.6667, 0.6667, 0.2596], ["H", 0.6667, 0.1667, 0.2596], ["H", 0.8333, 0.5, 0.2596], ["H", 0.0, 0.8333, 0.2596], ["H", 1.0, 0.3333, 0.2596], ["N", 0.0373, 0.0048, 0.7575], ["O", 0.8792, 0.1012, 0.7451], ["Ta", 0.8052, 0.5746, 0.7841], ["O", 0.4952, 0.9715, 0.9582], ["O", 0.2702, 0.2245, 0.7541], ["Ta", 0.4591, 0.3688, 0.7712], ["O", 0.2035, 0.8315, 0.9611], ["Ta", 0.3536, 0.9741, 0.6657], ["O", 0.4013, 0.1581, 0.7989], ["N", 0.2198, 0.6061, 0.7952], ["O", 0.0645, 0.2657, 0.6964], ["O", 0.3535, 0.3623, 0.6882], ["O", 0.0467, 0.7242, 0.697], ["O", 0.0363, 0.5018, 0.6429], ["Ta", 0.2872, 0.7637, 0.764], ["O", 0.0287, 0.3287, 0.9103], ["O", 0.8523, 0.2146, 0.6467], ["O", 0.1895, 0.5759, 0.6947], ["N", 0.7852, 0.5708, 0.7431], ["O", 0.8114, 0.3033, 0.7505], ["Ta", 0.2154, 0.0461, 0.7753], ["O", 0.8636, 0.034, 0.9174], ["Ta", 0.6466, 0.3564, 0.8816], ["O", 0.6343, 0.9652, 0.8486], ["N", 0.3226, 0.4781, 0.8676], ["O", 0.6284, 0.3316, 0.6409], ["Ta", 0.2359, 0.699, 0.8338], ["N", 0.2518, 0.9151, 0.7591], ["Ta", 0.016, 0.8667, 0.8396], ["Ta", 0.8584, 0.8973, 0.7743], ["N", 0.6094, 0.1949, 0.8528], ["Ta", 0.0431, 0.1761, 0.9292], ["O", 0.6701, 0.0943, 0.9008], ["O", 0.3085, 0.9502, 0.9078], ["O", 0.6156, 0.2544, 0.6938], ["Ta", 0.705, 0.3658, 0.7262], ["O", 0.6212, 0.4629, 0.798], ["O", 0.1091, 0.0752, 0.7035], ["O", 0.7971, 0.9947, 0.7972], ["O", 0.1608, 0.37, 0.9572], ["O", 0.6816, 0.8549, 0.9607], ["Ta", 0.3881, 0.6206, 0.8962], ["Ta", 0.2777, 0.0812, 0.8822], ["O", 0.8282, 0.832, 0.848], ["O", 0.5949, 0.7196, 0.8855], ["O", 0.9293, 0.4403, 0.6991], ["Ta", 0.3862, 0.7022, 0.6889], ["O", 0.3921, 0.7422, 0.7364], ["Ta", 0.3274, 0.8313, 0.9331], ["Ta", 0.9948, 0.3541, 0.6673], ["O", 0.6654, 0.437, 0.9204], ["N", 0.224, 0.6194, 0.9155], ["Ta", 0.9997, 0.8307, 0.6691], ["O", 0.0382, 0.0109, 0.6484], ["Ta", 0.6457, 0.7951, 0.8499], ["Ta", 0.679, 0.6936, 0.6622], ["O", 0.4174, 0.4975, 0.9226], ["O", 0.6262, 0.107, 0.7934], ["O", 0.3693, 0.7381, 0.8619], ["Ta", 0.5124, 0.3258, 0.6703], ["Ta", 0.0749, 0.1787, 0.7344], ["Ta", 0.4183, 0.4267, 0.8423], ["O", 0.3338, 0.2361, 0.8552], ["Ta", 0.8002, 0.1605, 0.7772], ["N", 0.1738, 0.8583, 0.6475], ["O", 0.9232, 0.5092, 0.7947], ["O", 0.3696, 0.6875, 0.6487], ["O", 0.5884, 0.4955, 0.9675], ["O", 0.5991, 0.4666, 0.86], ["O", 0.5487, 0.5208, 0.6444], ["N", 0.0863, 0.9517, 0.874], ["O", 0.1159, 0.3532, 0.7531], ["O", 0.0936, 0.7467, 0.8372], ["Si", 0.0615, 0.595, 0.7093], ["N", 0.8763, 0.7622, 0.7971], ["O", 0.4975, 0.0287, 0.6401], ["O", 0.3381, 0.9981, 0.8513], ["O", 0.182, 0.1665, 0.91], ["O", 0.4931, 0.8259, 0.9181], ["O", 0.3748, 0.8672, 0.8072], ["O", 0.1248, 0.0049, 0.8124], ["O", 0.1371, 0.3185, 0.6456], ["O", 0.0263, 0.5098, 0.9607], ["O", 0.7806, 0.1415, 0.9606], ["O", 0.824, 0.7785, 0.6945], ["O", 0.3712, 0.2329, 0.9615], ["O", 0.7136, 0.7975, 0.7483], ["Ta", 0.0607, 0.4684, 0.775], ["Ta", 0.6584, 0.6398, 0.7242], ["N", 0.5489, 0.6788, 0.695], ["O", 0.4558, 0.238, 0.9033], ["O", 0.4111, 0.8813, 0.6925], ["O", 0.3089, 0.6502, 0.9644], ["O", 0.9448, 0.2887, 0.7986], ["Ta", 0.2031, 0.2094, 0.6719], ["Si", 0.6954, 0.1131, 0.8664], ["Si", 0.1687, 0.5244, 0.9473], ["O", 0.6782, 0.8343, 0.6421], ["O", 0.5008, 0.5235, 0.7481], ["O", 0.3421, 0.2607, 0.6377], ["O", 0.0296, 0.0874, 0.9643], ["N", 0.5511, 0.29, 0.7497], ["N", 0.8587, 0.7047, 0.6445], ["Ta", 0.484, 0.3792, 0.9353], ["O", 0.3497, 0.3795, 0.8039], ["N", 0.8465, 0.4355, 0.8819], ["O", 0.5374, 0.643, 0.8275], ["O", 0.642, 0.4899, 0.6961], ["Ta", 0.9787, 0.3856, 0.8757], ["Ta", 0.6813, 0.9886, 0.9351], ["Ta", 0.4755, 0.0708, 0.8219], ["N", 0.1019, 0.6114, 0.7455], ["N", 0.3473, 0.131, 0.6787], ["O", 0.1068, 0.5178, 0.849], ["O", 0.8643, 0.2058, 0.8595]]}, "structure_after_r2scan": {"lattice_angstrom": [[9.567, 5.524, 0.0], [-9.567, 5.524, 0.0], [0.0, 0.0, 46.412]], "sites_fractional": [["Ga", 0.0045, 0.5013, 0.6041], ["Ga", 0.1663, 0.8351, 0.6066], ["Ga", 0.0053, 0.0002, 0.6058], ["Ga", 0.1659, 0.3308, 0.6053], ["Ga", 0.3371, 0.6685, 0.6087], ["Ga", 0.3344, 0.1736, 0.602], ["Ga", 0.5027, 0.4979, 0.6041], ["Ga", 0.6682, 0.8364, 0.603], ["Ga", 0.5005, 0.0034, 0.6018], ["Ga", 0.6642, 0.3338, 0.6036], ["Ga", 0.8381, 0.6716, 0.6051], ["Ga", 0.8348, 0.1704, 0.6055], ["N", 0.1727, 0.6707, 0.5924], ["N", 0.3308, 0.0026, 0.5905], ["N", 0.1636, 0.1669, 0.5898], ["N", 0.3342, 0.501, 0.593], ["N", 0.4991, 0.8329, 0.5911], ["N", 0.5021, 0.3365, 0.5884], ["N", 0.6691, 0.6685, 0.5904], ["N", 0.838, 0.0041, 0.5922], ["N", 0.6702, 0.1691, 0.5904], ["N", 0.836, 0.5021, 0.592], ["N", 0.0034, 0.8353, 0.5904], ["N", 0.0014, 0.3334, 0.5904], ["Ga", 0.1684, 0.668, 0.5497], ["Ga", 0.3317, 0.9999, 0.5486], ["Ga", 0.1655, 0.1666, 0.5484], ["Ga", 0.3332, 0.5003, 0.5498], ["Ga", 0.499, 0.832, 0.5488], ["Ga", 0.5003, 0.334, 0.5475], ["Ga", 0.6673, 0.6665, 0.5486], ["Ga", 0.835, 0.0013, 0.5493], ["Ga", 0.6679, 0.1674, 0.5485], ["Ga", 0.8338, 0.5007, 0.5492], ["Ga", 0.0008, 0.8339, 0.5488], ["Ga", 0.0003, 0.333, 0.5487], ["N", 0.0, 0.5, 0.5348], ["N", 0.1667, 0.8333, 0.5348], ["N", 0.0, 0.0, 0.5348], ["N", 0.1667, 0.3333, 0.5348], ["N", 0.3333, 0.6667, 0.5348], ["N", 0.3333, 0.1667, 0.5348], ["N", 0.5, 0.5, 0.5348], ["N", 0.6667, 0.8333, 0.5348], ["N", 0.5, 0.0, 0.5348], ["N", 0.6667, 0.3333, 0.5348], ["N", 0.8333, 0.6667, 0.5348], ["N", 0.8333, 0.1667, 0.5348], ["Ga", 0.0, 0.5, 0.4926], ["Ga", 0.1667, 0.8333, 0.4926], ["Ga", 0.0, 0.0, 0.4926], ["Ga", 0.1667, 0.3333, 0.4926], ["Ga", 0.3333, 0.6667, 0.4926], ["Ga", 0.3333, 0.1667, 0.4926], ["Ga", 0.5, 0.5, 0.4926], ["Ga", 0.6667, 0.8333, 0.4926], ["Ga", 0.5, 0.0, 0.4926], ["Ga", 0.6667, 0.3333, 0.4926], ["Ga", 0.8333, 0.6667, 0.4926], ["Ga", 0.8333, 0.1667, 0.4926], ["N", 0.1667, 0.6667, 0.4788], ["N", 0.3333, 1.0, 0.4788], ["N", 0.1667, 0.1667, 0.4788], ["N", 0.3333, 0.5, 0.4788], ["N", 0.5, 0.8333, 0.4788], ["N", 0.5, 0.3333, 0.4788], ["N", 0.6667, 0.6667, 0.4788], ["N", 0.8333, 1.0, 0.4788], ["N", 0.6667, 0.1667, 0.4788], ["N", 0.8333, 0.5, 0.4788], ["N", 0.0, 0.8333, 0.4788], ["N", 1.0, 0.3333, 0.4788], ["Ga", 0.1667, 0.6667, 0.4367], ["Ga", 0.3333, 1.0, 0.4367], ["Ga", 0.1667, 0.1667, 0.4367], ["Ga", 0.3333, 0.5, 0.4367], ["Ga", 0.5, 0.8333, 0.4367], ["Ga", 0.5, 0.3333, 0.4367], ["Ga", 0.6667, 0.6667, 0.4367], ["Ga", 0.8333, 1.0, 0.4367], ["Ga", 0.6667, 0.1667, 0.4367], ["Ga", 0.8333, 0.5, 0.4367], ["Ga", 0.0, 0.8333, 0.4367], ["Ga", 1.0, 0.3333, 0.4367], ["N", 0.0, 0.5, 0.4229], ["N", 0.1667, 0.8333, 0.4229], ["N", 0.0, 0.0, 0.4229], ["N", 0.1667, 0.3333, 0.4229], ["N", 0.3333, 0.6667, 0.4229], ["N", 0.3333, 0.1667, 0.4229], ["N", 0.5, 0.5, 0.4229], ["N", 0.6667, 0.8333, 0.4229], ["N", 0.5, 0.0, 0.4229], ["N", 0.6667, 0.3333, 0.4229], ["N", 0.8333, 0.6667, 0.4229], ["N", 0.8333, 0.1667, 0.4229], ["Ga", 0.0, 0.5, 0.3807], ["Ga", 0.1667, 0.8333, 0.3807], ["Ga", 0.0, 0.0, 0.3807], ["Ga", 0.1667, 0.3333, 0.3807], ["Ga", 0.3333, 0.6667, 0.3807], ["Ga", 0.3333, 0.1667, 0.3807], ["Ga", 0.5, 0.5, 0.3807], ["Ga", 0.6667, 0.8333, 0.3807], ["Ga", 0.5, 0.0, 0.3807], ["Ga", 0.6667, 0.3333, 0.3807], ["Ga", 0.8333, 0.6667, 0.3807], ["Ga", 0.8333, 0.1667, 0.3807], ["N", 0.1667, 0.6667, 0.3669], ["N", 0.3333, 1.0, 0.3669], ["N", 0.1667, 0.1667, 0.3669], ["N", 0.3333, 0.5, 0.3669], ["N", 0.5, 0.8333, 0.3669], ["N", 0.5, 0.3333, 0.3669], ["N", 0.6667, 0.6667, 0.3669], ["N", 0.8333, 1.0, 0.3669], ["N", 0.6667, 0.1667, 0.3669], ["N", 0.8333, 0.5, 0.3669], ["N", 0.0, 0.8333, 0.3669], ["N", 1.0, 0.3333, 0.3669], ["H", 0.3333, 1.0, 0.3449], ["H", 0.1667, 0.1667, 0.3449], ["H", 0.3333, 0.5, 0.3449], ["H", 0.5, 0.8333, 0.3449], ["H", 0.6667, 0.6667, 0.3449], ["H", 0.6667, 0.1667, 0.3449], ["H", 0.8333, 0.5, 0.3449], ["H", 0.0, 0.8333, 0.3449], ["H", 1.0, 0.3333, 0.3449], ["Ga", 0.0023, 0.4974, 0.9992], ["Ga", 0.1705, 0.8284, 0.9987], ["Ga", 0.9991, 0.0057, 0.0003], ["Ga", 0.1648, 0.3297, 0.9977], ["Ga", 0.3326, 0.6633, 0.0026], ["Ga", 0.3319, 0.166, 0.0], ["Ga", 0.5065, 0.4913, 0.0009], ["Ga", 0.6656, 0.8334, 0.9995], ["Ga", 0.4965, 0.9962, 0.9968], ["Ga", 0.6557, 0.3429, 0.9999], ["Ga", 0.8318, 0.6663, 0.0046], ["Ga", 0.8258, 0.163, 0.9978], ["N", 0.1637, 0.6625, 0.0153], ["N", 0.3327, 0.9985, 0.0127], ["N", 0.1678, 0.1685, 0.0141], ["N", 0.3368, 0.4939, 0.0128], ["N", 0.4997, 0.8334, 0.0138], ["N", 0.4922, 0.3254, 0.0175], ["N", 0.6659, 0.6665, 0.014], ["N", 0.8301, 0.9998, 0.014], ["N", 0.6606, 0.1714, 0.011], ["N", 0.8338, 0.4993, 0.0126], ["N", 0.0017, 0.8347, 0.0116], ["N", 0.9961, 0.3269, 0.0127], ["Ga", 0.166, 0.6663, 0.0563], ["Ga", 0.3343, 0.0005, 0.055], ["Ga", 0.168, 0.1684, 0.0557], ["Ga", 0.3333, 0.4978, 0.0554], ["Ga", 0.5003, 0.8343, 0.0557], ["Ga", 0.4988, 0.3318, 0.0577], ["Ga", 0.6653, 0.6671, 0.0565], ["Ga", 0.8328, 0.0006, 0.0556], ["Ga", 0.6652, 0.1669, 0.0544], ["Ga", 0.8338, 0.4984, 0.056], ["Ga", 0.0022, 0.8352, 0.0556], ["Ga", 0.9995, 0.3315, 0.055], ["N", 0.0, 0.5, 0.0697], ["N", 0.1667, 0.8333, 0.0697], ["N", 0.0, 0.0, 0.0697], ["N", 0.1667, 0.3333, 0.0697], ["N", 0.3333, 0.6667, 0.0697], ["N", 0.3333, 0.1667, 0.0697], ["N", 0.5, 0.5, 0.0697], ["N", 0.6667, 0.8333, 0.0697], ["N", 0.5, 0.0, 0.0697], ["N", 0.6667, 0.3333, 0.0697], ["N", 0.8333, 0.6667, 0.0697], ["N", 0.8333, 0.1667, 0.0697], ["Ga", 0.0, 0.5, 0.1119], ["Ga", 0.1667, 0.8333, 0.1119], ["Ga", 0.0, 0.0, 0.1119], ["Ga", 0.1667, 0.3333, 0.1119], ["Ga", 0.3333, 0.6667, 0.1119], ["Ga", 0.3333, 0.1667, 0.1119], ["Ga", 0.5, 0.5, 0.1119], ["Ga", 0.6667, 0.8333, 0.1119], ["Ga", 0.5, 0.0, 0.1119], ["Ga", 0.6667, 0.3333, 0.1119], ["Ga", 0.8333, 0.6667, 0.1119], ["Ga", 0.8333, 0.1667, 0.1119], ["N", 0.1667, 0.6667, 0.1257], ["N", 0.3333, 1.0, 0.1257], ["N", 0.1667, 0.1667, 0.1257], ["N", 0.3333, 0.5, 0.1257], ["N", 0.5, 0.8333, 0.1257], ["N", 0.5, 0.3333, 0.1257], ["N", 0.6667, 0.6667, 0.1257], ["N", 0.8333, 1.0, 0.1257], ["N", 0.6667, 0.1667, 0.1257], ["N", 0.8333, 0.5, 0.1257], ["N", 0.0, 0.8333, 0.1257], ["N", 1.0, 0.3333, 0.1257], ["Ga", 0.1667, 0.6667, 0.1679], ["Ga", 0.3333, 1.0, 0.1679], ["Ga", 0.1667, 0.1667, 0.1679], ["Ga", 0.3333, 0.5, 0.1679], ["Ga", 0.5, 0.8333, 0.1679], ["Ga", 0.5, 0.3333, 0.1679], ["Ga", 0.6667, 0.6667, 0.1679], ["Ga", 0.8333, 1.0, 0.1679], ["Ga", 0.6667, 0.1667, 0.1679], ["Ga", 0.8333, 0.5, 0.1679], ["Ga", 0.0, 0.8333, 0.1679], ["Ga", 1.0, 0.3333, 0.1679], ["N", 0.0, 0.5, 0.1817], ["N", 0.1667, 0.8333, 0.1817], ["N", 0.0, 0.0, 0.1817], ["N", 0.1667, 0.3333, 0.1817], ["N", 0.3333, 0.6667, 0.1817], ["N", 0.3333, 0.1667, 0.1817], ["N", 0.5, 0.5, 0.1817], ["N", 0.6667, 0.8333, 0.1817], ["N", 0.5, 0.0, 0.1817], ["N", 0.6667, 0.3333, 0.1817], ["N", 0.8333, 0.6667, 0.1817], ["N", 0.8333, 0.1667, 0.1817], ["Ga", 0.0, 0.5, 0.2238], ["Ga", 0.1667, 0.8333, 0.2238], ["Ga", 0.0, 0.0, 0.2238], ["Ga", 0.1667, 0.3333, 0.2238], ["Ga", 0.3333, 0.6667, 0.2238], ["Ga", 0.3333, 0.1667, 0.2238], ["Ga", 0.5, 0.5, 0.2238], ["Ga", 0.6667, 0.8333, 0.2238], ["Ga", 0.5, 0.0, 0.2238], ["Ga", 0.6667, 0.3333, 0.2238], ["Ga", 0.8333, 0.6667, 0.2238], ["Ga", 0.8333, 0.1667, 0.2238], ["N", 0.1667, 0.6667, 0.2376], ["N", 0.3333, 1.0, 0.2376], ["N", 0.1667, 0.1667, 0.2376], ["N", 0.3333, 0.5, 0.2376], ["N", 0.5, 0.8333, 0.2376], ["N", 0.5, 0.3333, 0.2376], ["N", 0.6667, 0.6667, 0.2376], ["N", 0.8333, 1.0, 0.2376], ["N", 0.6667, 0.1667, 0.2376], ["N", 0.8333, 0.5, 0.2376], ["N", 0.0, 0.8333, 0.2376], ["N", 1.0, 0.3333, 0.2376], ["H", 0.3333, 1.0, 0.2596], ["H", 0.1667, 0.1667, 0.2596], ["H", 0.3333, 0.5, 0.2596], ["H", 0.5, 0.8333, 0.2596], ["H", 0.6667, 0.6667, 0.2596], ["H", 0.6667, 0.1667, 0.2596], ["H", 0.8333, 0.5, 0.2596], ["H", 0.0, 0.8333, 0.2596], ["H", 1.0, 0.3333, 0.2596], ["N", 0.0102, 0.9581, 0.7556], ["O", 0.8477, 0.0528, 0.7428], ["Ta", 0.7705, 0.5246, 0.785], ["O", 0.4927, 0.956, 0.9575], ["O", 0.2403, 0.1775, 0.7522], ["Ta", 0.4265, 0.328, 0.7693], ["O", 0.2033, 0.8168, 0.9608], ["Ta", 0.3413, 0.9454, 0.6669], ["O", 0.3708, 0.1073, 0.7978], ["N", 0.189, 0.5606, 0.7953], ["O", 0.05, 0.2252, 0.6953], ["O", 0.3376, 0.3302, 0.6879], ["O", 0.0314, 0.6948, 0.6972], ["O", 0.0247, 0.4801, 0.6428], ["Ta", 0.2594, 0.7179, 0.764], ["O", 0.0158, 0.2963, 0.9085], ["O", 0.8451, 0.1962, 0.6461], ["O", 0.1695, 0.543, 0.6937], ["N", 0.7591, 0.5278, 0.744], ["O", 0.7792, 0.2551, 0.7492], ["Ta", 0.1893, 0.0002, 0.7739], ["O", 0.8529, 0.0051, 0.9165], ["Ta", 0.6314, 0.3213, 0.8798], ["O", 0.6057, 0.928, 0.8472], ["N", 0.3168, 0.4375, 0.8683], ["O", 0.6168, 0.315, 0.6413], ["Ta", 0.2151, 0.6609, 0.8338], ["N", 0.2217, 0.8665, 0.7576], ["Ta", 0.9921, 0.8244, 0.8392], ["Ta", 0.8359, 0.8506, 0.7752], ["N", 0.5867, 0.1569, 0.851], ["Ta", 0.0326, 0.1475, 0.9281], ["O", 0.658, 0.0672, 0.8994], ["O", 0.2985, 0.9206, 0.9067], ["O", 0.5904, 0.2122, 0.693], ["Ta", 0.6749, 0.3221, 0.7258], ["O", 0.5828, 0.4135, 0.7981], ["O", 0.0683, 0.0135, 0.699], ["O", 0.7749, 0.9519, 0.7968], ["O", 0.155, 0.3519, 0.9567], ["O", 0.6752, 0.8355, 0.9605], ["Ta", 0.3791, 0.5855, 0.895], ["Ta", 0.2631, 0.0448, 0.881], ["O", 0.8086, 0.8024, 0.8478], ["O", 0.5818, 0.6905, 0.8841], ["O", 0.9108, 0.4078, 0.6983], ["Ta", 0.3698, 0.6741, 0.6901], ["O", 0.3641, 0.6982, 0.736], ["Ta", 0.3242, 0.8077, 0.933], ["Ta", 0.9877, 0.3335, 0.667], ["O", 0.6605, 0.4082, 0.9183], ["N", 0.222, 0.5946, 0.9152], ["Ta", 0.9984, 0.8226, 0.672], ["O", 0.0415, 0.0022, 0.6455], ["Ta", 0.6244, 0.7611, 0.8479], ["Ta", 0.6692, 0.6841, 0.6621], ["O", 0.4227, 0.4751, 0.9241], ["O", 0.5944, 0.0533, 0.7916], ["O", 0.3546, 0.6948, 0.8606], ["Ta", 0.4931, 0.294, 0.6706], ["Ta", 0.042, 0.131, 0.7335], ["Ta", 0.4084, 0.3908, 0.8401], ["O", 0.3304, 0.1991, 0.8536], ["Ta", 0.7697, 0.1116, 0.7754], ["N", 0.1602, 0.8355, 0.6485], ["O", 0.8917, 0.4609, 0.7942], ["O", 0.3573, 0.6723, 0.6493], ["O", 0.6039, 0.4518, 0.9702], ["O", 0.592, 0.4353, 0.8577], ["O", 0.5456, 0.5137, 0.6436], ["N", 0.0733, 0.9226, 0.8722], ["O", 0.0799, 0.2991, 0.753], ["O", 0.0668, 0.7009, 0.8379], ["Si", 0.0416, 0.5613, 0.7091], ["N", 0.8494, 0.7127, 0.7979], ["O", 0.4814, 0.0042, 0.6406], ["O", 0.3141, 0.9471, 0.8502], ["O", 0.1667, 0.1318, 0.9084], ["O", 0.4893, 0.8052, 0.918], ["O", 0.3465, 0.8179, 0.8059], ["O", 0.0922, 0.9568, 0.8105], ["O", 0.1311, 0.3012, 0.6455], ["O", 0.0233, 0.4948, 0.9604], ["O", 0.7808, 0.125, 0.9593], ["O", 0.801, 0.7395, 0.6968], ["O", 0.3653, 0.2129, 0.9618], ["O", 0.686, 0.7511, 0.7506], ["Ta", 0.0304, 0.4228, 0.7752], ["Ta", 0.641, 0.6042, 0.7237], ["N", 0.5332, 0.6508, 0.6949], ["O", 0.4416, 0.2098, 0.9036], ["O", 0.4, 0.8555, 0.6942], ["O", 0.3044, 0.6352, 0.9642], ["O", 0.9106, 0.2408, 0.7973], ["Ta", 0.1846, 0.176, 0.6712], ["Si", 0.6749, 0.0775, 0.8647], ["Si", 0.1643, 0.5058, 0.9473], ["O", 0.6699, 0.8286, 0.643], ["O", 0.4713, 0.482, 0.7463], ["O", 0.3342, 0.2392, 0.6384], ["O", 0.0243, 0.0616, 0.9632], ["N", 0.5197, 0.2475, 0.7488], ["N", 0.8533, 0.7078, 0.6456], ["Ta", 0.4832, 0.3504, 0.9347], ["O", 0.3204, 0.3359, 0.8033], ["N", 0.8283, 0.3929, 0.8785], ["O", 0.5197, 0.6052, 0.8259], ["O", 0.619, 0.4481, 0.6972], ["Ta", 0.9598, 0.3406, 0.8733], ["Ta", 0.6752, 0.9682, 0.9346], ["Ta", 0.4516, 0.027, 0.821], ["N", 0.0753, 0.5651, 0.7453], ["N", 0.3256, 0.0981, 0.6794], ["O", 0.0927, 0.4751, 0.8481], ["O", 0.8433, 0.1625, 0.8568]]}, "definitions": "The barrier for holes is the channel's valence edge less the insulator's, and that for electrons is the insulator's conduction edge less the channel's. By our own rule, the glass's valence edge passes over one filled level for every 20 anions, which in oxides usually puts it 0.2 to 0.7 eV under the highest, and with nitrogen can put it further. Its conduction edge passes over up to as many empty levels that are spread over fewer than ten atoms.", "run_times": ["r²SCAN and HSE06 on the channel's crystal (4 atoms): 11 s on 16 vCPUs (Intel Xeon).", "melt, quench and vibrations of the glass with PET-MAD, 6 runs (100 atoms): 990 to 1,736 s each on 4 vCPUs (AMD EPYC, Intel Xeon).", "r²SCAN relaxation of the glass in the DFT code, 6 runs (100 atoms): 246 to 789 s each on 16 vCPUs (Intel Xeon).", "levels of the glass in the DFT code, once with HSE06 and twice with dielectric-dependent PBE0, 6 runs (100 atoms): 361 to 984 s each on 16 vCPUs (Intel Xeon).", "melt and quench of the insulator on the channel with PET-MAD, 10 runs (283 atoms): 893 to 1,478 s each on 16 vCPUs (AMD EPYC, Intel Xeon).", "r²SCAN relaxation of the stack in the DFT code, 10 runs (373 atoms): 427 to 1,465 s each on 16 vCPUs (Intel Xeon)."]}